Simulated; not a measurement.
{"film": "amorphous InGaZnO₄", "defect": "an oxygen vacancy", "method": "Plane-wave PAW DFT in VASP 6.6.1, with the potentials In_d, Ga_d_GW, Zn, O and H, at 450 eV, in a periodic amorphous cell of about 72 metal atoms, made self-consistent at the one k-point (¼, ¼, ¼). Each run begins with a rough one in PBEsol, which in a charged cell gives a BRMIX warning, as it starts from neutral atoms. Every run is a single point at a structure that r²SCAN relaxed in our DFT code, in a cell that a learned potential had quenched. A defect's structure is a minimum from a search about one site. It needn't be the lowest there, nor its charge the stable one. The cell has one defect for about 100 O, and a uniform background cancels any charge. Its O are matched to the perfect film's by the least movement, which also names any vacant site, and a distance from the defect is from the nearest of that site and its H. r²SCAN and LAK are meta-GGAs, and HSE06 is a screened hybrid. A shift is a core electron's binding energy, as XPS sees it, less its element's mean in the perfect cell. An initial-state shift has no hole, and is that of the depth of r²SCAN's 1s level, for the metals too. A shift with the hole comes from the cost in total energy of taking an electron from one atom's O 1s, In 3d, Ga 2p or Zn 2p shell and out of the cell, while the valence electrons relax, without spin, and the atoms and the other core electrons are held. That cost less the 1s level's depth is set against its mean over eight O, or two atoms of that metal, drawn at random from the perfect cell, and the difference is added to the initial-state shift. A defect's cell is aligned with the perfect one on the levels of the half of the atoms that lie furthest from the defect. The atoms described are any hydroxyl's O, the nearest metal to any H on metal and, where electrons are trapped, the nearby metal or pair of metals whose spheres gain most s electrons in r²SCAN. Beside an H, those must also match the metals that hold the electrons in our DFT code. If that leaves no O or no metal, the most changed one is added, which is that within 4 Å whose 1s level the defect moves most, up or down. In, Ga and Zn count as bonded to O within 2.65, 2.35 and 2.5 Å, and to H within 2.45, 2.2 and 2.25, and H to O within 1.3.", "film's_making": "The film is modelled by 8 cubic, periodic and stoichiometric cells of 168 atoms, with no surface and no hydrogen of their own. A learned potential cooled each from a melt, at 10 K/ps from 1,900 to 700 K, at no pressure. r²SCAN relaxed the cells to zero pressure, though a cube keeps a shear stress of about 1 GPa, and aged them: it put a vacancy (neutral, and +2) or a proton at each O, or a hydride beside each metal atom, relaxed, undid that and relaxed again, and kept any form that was over 0.04 eV lower with no O–O or metal–metal bond. A wider search can still find lower ones. A sputtered or ALD film isn't made so, and its structure may differ.", "known_errors": "An initial-state shift can have the wrong sign beside a defect: in our first 450 or so defects, r²SCAN's hole added 0.4 to 1.0 eV at a hydroxyl, and took 0.3 to 1.0 eV from a metal with trapped electrons, 0.2 ± 0.1 from a hydride's metal and 0.1 ± 0.2 from an O beside a vacancy. Beside a charged defect that was alone, with no free carriers, the shifts would be roughly 0.2 eV higher for each positive charge and lower for each negative one, which can be 100% of them, and that isn't added. The few drawn atoms leave the zero of the shifts with a hole unsure by about 0.04 eV, or 8% of a shift of 0.5 eV. In five defects' cells, a cutoff of 600 eV or four k-points moved r²SCAN's shifts by at most 0.01 eV, or 2% of their mean size. Between gases, such shifts were within about 5% of those of PySCF with all electrons, though each metal had only two or three gases. No larger cell was tried, and no second code has repeated a film.", "lab_check": "Against hydroxyls' measured O 1s shifts in eight crystalline hydroxides and oxyhydroxides, r²SCAN's were 14% (0.16 eV) off on average, mostly too small, which passes our bar of 25%. LAK's and HSE06's were 12% off. In amorphous InGaZnO₄, ZnGa₂O₄ and ZnAl₂O₄, seven separations of O 1s from a metal's line, less the same in that metal's own oxide, were 92% (0.23 eV) off in r²SCAN, which misses that bar, though the sources themselves scatter by 0.1 to 0.3 eV. The shifts of metal–metal bonds in GaSe and InSe had the right sign and were 33% too small, but are too few for a test. No shift at a vacancy or a hydride was checked.", "series": "XPS shifts: oxygen vacancies in amorphous InGaZnO₄", "cell": {"name": "cell 2, site 100", "atoms_with_no_defect": "In24 Ga24 Zn24 O96", "side_Å": 12.93, "film's_density_g/cm³": 5.84}, "charge": "0", "metals_about_the_vacant_site_in_the_perfect_film": "InGaZn", "atoms_within_4_Å_of_the_defect_or_described_below,_by_their_numbers_in_this_cell,_xyz_in_Å": "the vacant site: 0.00 0.00 0.00; In 7: -0.85 0.47 1.46; Zn 69: 1.03 -1.42 0.75; Ga 36: 1.63 1.48 -0.49; O 91: 0.57 2.23 0.81; O 143: 2.04 0.10 -1.72; In 1: -2.49 0.75 -1.28; O 139: -0.46 -2.71 1.03; O 116: -2.92 -1.15 -0.47; O 166: -0.53 -2.33 -2.14; O 136: -2.85 1.19 0.89; O 118: 2.44 -1.11 2.06; O 123: 1.11 2.59 -1.90; In 3: -1.81 -2.97 -0.60; O 153: 2.00 -2.96 -0.13; O 164: -1.81 2.86 -1.17; O 120: -1.34 -0.77 3.27; O 81: 3.39 1.39 0.26; O 159: -0.62 1.94 3.16; O 155: -2.09 0.21 -3.26; Ga 46: 1.21 2.82 2.54", "about_this_form": ["In r²SCAN this form's highest filled level lies 0.3 to 0.7 eV under the conduction edge. ", "Ga 36 gains under 0.2 e of Bader charge in our DFT code's r²SCAN, or a tenth of the two trapped electrons, so it isn't counted as sharing them."], "atoms": [{"line": "O 1s of atom 143", "is": "the most changed O within 4 Å", "neighbours_(and_how_many_O_each_metal_has)": "Ga at 1.90 Å (4 O), In at 2.13 Å (5 O), In at 2.14 Å (5 O)", "from_the_defect_Å": 2.67, "in_the_perfect_film": "Ga at 1.97 Å (5 O), In at 2.07 Å (5 O), In at 2.08 Å (5 O)", "moved_from_there_Å": 0.15, "initial-state_shift_in_r²SCAN_eV": 0.46, "of_which_the_change_from_the_perfect_film_eV": 0.58, "shift_with_the_hole_eV": {"r²SCAN": 0.29, "LAK": 0.31, "HSE06": 0.34}}, {"line": "In 3d of atom 7", "is": "a metal with a share of the trapped electrons", "neighbours": "O at 2.20, 2.25, 2.26 and 2.35 Å; nearest metal Zn at 2.76 Å", "from_the_defect_Å": 1.75, "in_the_perfect_film": "O at 2.09, 2.10, 2.10, 2.15 and 2.24 Å; nearest metal Zn at 2.92 Å", "moved_from_there_Å": 0.43, "s_electrons_gained_in_r²SCAN": 0.17, "initial-state_shift_in_r²SCAN_eV": 0.56, "of_which_the_change_from_the_perfect_film_eV": 0.09, "shift_with_the_hole_eV": {"r²SCAN": -0.14, "LAK": -0.11, "HSE06": -0.19}}, {"line": "Ga 2p of atom 36", "is": "a metal that gains s electrons but holds little of the trapped ones", "neighbours": "O at 1.84, 1.87, 1.90 and 1.91 Å; nearest metal In at 3.07 Å", "from_the_defect_Å": 2.26, "in_the_perfect_film": "O at 1.90, 1.93, 1.95, 1.97 and 2.00 Å; nearest metal Zn at 3.05 Å", "moved_from_there_Å": 0.33, "s_electrons_gained_in_r²SCAN": 0.05, "initial-state_shift_in_r²SCAN_eV": 0.65, "of_which_the_change_from_the_perfect_film_eV": 0.55, "shift_with_the_hole_eV": {"r²SCAN": 0.34, "LAK": 0.36, "HSE06": 0.37}}], "other_atoms_within_4_Å": {"columns": "the atom (and its neighbours), its distance from the defect in Å, its initial-state shift in r²SCAN, and the change in that from the perfect film, in eV", "rows": ["Zn 69 (3 O, was 4 O) 1.90 0.64 0.79", "O 91 (In2Ga2) 2.44 0.42 0.28", "In 1 (5 O) 2.90 0.33 -0.07", "O 139 (In2Zn2) 2.94 -0.46 0.01", "O 116 (In2Zn) 3.18 -0.46 0.00", "O 166 (In2Zn) 3.21 -0.52 0.03", "O 136 (In2GaZn) 3.21 0.37 -0.18", "O 118 (In2Zn) 3.38 -0.46 0.06", "O 123 (In3Ga) 3.40 0.19 0.18", "In 3 (6 O) 3.53 -0.20 -0.01", "O 153 (In2GaZn) 3.58 0.12 -0.07", "O 164 (In4) 3.58 0.42 0.01", "O 120 (InGaZn2, was InGaZn) 3.62 0.35 0.08", "O 81 (In2GaZn) 3.67 0.69 0.21", "O 159 (InGa2Zn) 3.76 -0.08 -0.26", "O 155 (InZn2, was InGaZn2) 3.88 -0.15 -0.07", "Ga 46 (5 O) 3.98 0.15 0.04"]}, "initial-state_shifts_in_r²SCAN_of_the_cell's_95_O": {"mean_change_from_the_perfect_film_of_the_14_within_4_Å_eV": 0.06, "greatest_eV": {"here": 0.81, "at_the_same_sites_in_the_perfect_film": 0.64}, "number_over_+0.8_eV": {"here": 1, "at_the_same_sites_in_the_perfect_film": 0}}, "mean_seconds_for_one_hole_on_16_vCPUs,_with_the_last_two_starting_from_r²SCAN's_orbitals": {"the start in PBEsol": 272, "r²SCAN": 446, "LAK": 617, "HSE06": 2858}, "run_times": ["r²SCAN ground state, with core levels and field gradients, in VASP, 2 runs (167 to 168 atoms): 924 to 1,333 s each on 16 vCPUs (AMD EPYC).", "single points with a core hole in r²SCAN, then LAK, then HSE06, in VASP, 3 runs (167 atoms): 3,696 to 5,008 s each on 16 vCPUs (AMD EPYC, Intel Xeon).", "LAK ground state, with core levels and field gradients, in VASP (167 atoms): 1,109 s on 16 vCPUs (AMD EPYC).", "HSE06 ground state, with core levels and field gradients, in VASP (167 atoms): 4,472 s on 16 vCPUs (AMD EPYC)."]}